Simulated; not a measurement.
{"formula": "Y2O2(SO4)", "space_group": "C2/c", "property": "large polarons", "method": {"name": "r²SCAN, by Fröhlich's model and Feynman's solution of it, from the band masses, the Born charges and the vibrations at Γ", "program": "dft", "known_error": "In our tests on six simple semiconductors and halides, the electrons' coupling lay within 20% of the value that follows from measurements in five (listed by Devreese, arXiv:cond-mat/0004497) and was half of it in CuCl (whose measured phonon we took from memory), and holes, edges of d or f bands and compounds of Pb, Bi or Po weren't tested."}, "notes": ["Masses are in electron masses, at the polar phonons' energy from each band edge, and α is the Fröhlich coupling. The model leaves out short-range forces, which can trap a carrier whatever its α.", "Here k is in the reciprocal vectors of the cell that is given.", "The remaining notes are on the crystal's structure and ground state.", "The gap in r²SCAN is typically 20 to 30% too narrow, by our tests."], "structure": {"cell": {"a": 13.374, "b": 4.154, "c": 8.022, "beta": 108.01}, "sites": [["Y", "8f", 0.1718, 0.0092, 0.0847], ["S", "4e", 0, 0.4443, 0.25], ["O", "8f", 0.0002, 0.2322, 0.3996], ["O", "8f", 0.095, 0.3557, 0.7986], ["O", "8f", 0.2453, 0.4807, 0.623]], "relaxed_in": "r²SCAN", "starting_structure": "a calculated one from the Open Quantum Materials Database"}, "values": {"electron_frohlich_coupling": 3.58, "electron_polaron_binding_meV": 225, "electron_polaron_mass_m_e": 2.7, "hole_frohlich_coupling": 6.51, "hole_polaron_binding_meV": null, "hole_polaron_mass_m_e": null, "mean_longitudinal_polar_phonon_meV": 60}, "ground_state": {"method": "r²SCAN", "program": "dft", "energy_above_hull_meV_per_atom": 0, "magnetic_order": "none"}, "notes_on_the_results": {"notes": ["ε∞ is 3.51 and ε₀ is 13.3, and 1/ε∞ − 1/ε₀, as a mean over directions, is 0.209. The longitudinal polar modes that screen most lie between 24 and 145 meV. One mean stands for them only roughly.", "Electrons, at Γ: the conductivity mass is 1.1, and α uses ⟨√m⟩² = 1.2. Summed over the polar modes, α is 3.58, and with a mean phonon of 60 meV the length √(ħ/2mω) is 7.3 Å. The polaron is bound by 225 meV, and its mass is 2.7. With the band's anisotropy, the coupling is taken to add to the polaron's mass as α = 3.95 would in a round band. By direction and band, the masses run from about 0.74 to 2.8 or more, so one mass stands for them only roughly.", "Holes, at a point near k = (0.86, 0.24, −0.43): the conductivity mass is 2.9, and α uses ⟨√m⟩² = 3.9, over 2 bands. Summed over the polar modes, α is 6.51, and with a mean phonon of 60 meV the length √(ħ/2mω) is 4.0 Å. The polaron is bound by 441 meV, and its mass is 140. With the band's anisotropy, the coupling is taken to add to the polaron's mass as α = 8.59 would in a round band. The bands' mixing, which is left out, would make the polaron heavier. By direction and band, the masses run from about 0.99 to 47 or more, so one mass stands for them only roughly. The polaron's binding and mass count as no value, since so strongly coupled a carrier may well trap itself and hop, which a large polaron's model doesn't describe. Another valley at Γ, 0.08 eV further from the gap, is left out."]}, "run_times": {"this_property": ["r²SCAN DFPT Γ-point phonons, permittivity and Born charges with their ground state (18 atoms, 60 k-points, further k-points of its own for the field's response): 31 s on 16 vCPUs (AMD EPYC).", "r²SCAN single point with band energies, 2 runs (18 atoms, 60 k-points): 11 s (bands at 105 k-points) and 18 s (bands at 393 k-points) on 16 vCPUs (AMD EPYC).", "r²SCAN single point with band energies, 3 runs (18 atoms, 60 k-points): from 9 s (bands at 1 k-point) to 12 s (bands at 20 k-points) on 4 vCPUs (AMD EPYC), summing to 30 s.", "Together these used 18 vCPU-minutes."]}}